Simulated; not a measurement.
{"molecule": "Ni(OH)(acac)", "what": "The cross section and rate for the ionisation of (acetylacetonato)(hydroxo)nickel by electrons, with its polarisability, in the gas", "formula": "C5H8NiO3", "ligands": {"OH": "hydroxo", "acac": "acetylacetonato"}, "about": "Each species is calculated as one molecule in vacuum, in its lowest form found. Molecules are chosen to fill series, and some have never been made.", "series": ["The ions of M(OH)(acac), in the gas", "The ions of Ni(acac)X, in the gas", "The ions of Ni(OH)X, in the gas", "The ions of Ni(OH)₂₋ₙ(acac)ₙ, in the gas"], "method": {"structure": "The lowest form found of the neutral, a triplet, from starts that the learned potential OrbMol-v2 proposed. It was relaxed in ωB97X-D3(BJ), in PySCF.", "cross_section": "The binary-encounter-Bethe (BEB) model of Kim and Rudd (Phys. Rev. A 50, 3954), a formula with no fitted constant, on the binding and kinetic energies of Hartree–Fock orbitals from PySCF 2.15.1. Those are in def2-TZVP. The level with the largest share (98%) of the orbital that ωB97X-D3(BJ)'s ion lacks is moved to ωB97M-V's vertical ionisation energy, as is any that lies above that, and the others keep Hartree–Fock's energies, which are often too deep. The rates depend strongly on those levels, so they're rougher than the peak. It's the total over all the ions that a collision gives, but leaves out excitation followed by autoionisation. Orbitals of like energies are listed together. Atoms beyond Ne have that basis uncontracted, and SBKJC core potentials, after Huo and Kim (Chem. Phys. Lett. 319, 576). Ionisation from those cores is left out.", "on_G₀W₀'s_levels": "The same sum, on ωB97X-D3(BJ)'s orbitals in that basis, with their binding energies from PySCF's G₀W₀ (density-fitted, by analytic continuation), and with no level moved. Each estimates a band of the photoelectron spectrum, without spin–orbit coupling, though beyond about 20 eV a real band often breaks up into satellites. Levels that DFT puts deeper than 40 eV only keep DFT's energies, and are marked so. A level's make-up is Löwdin's, in the free atoms' orbitals. Each spin has levels of its own, which only roughly stand for the ion's multiplets.", "dipole_and_polarisability": "ωB97M-V without its VV10 term, in PySCF, with all electrons in x2c-TZVPPall and diffuse functions. The polarisability is the electronic part alone, from the dipole in small static fields."}, "checks_against_measurements": ["On 1 measured peak cross section of a transition metal's compound, BEB on Hartree–Fock's levels is off by 0.30 Å² (2.0%), but that is too few to judge. BEB on G₀W₀'s levels is off by 9.7%.", "The rates, and the cross sections away from the peak, aren't checked.", "On 23 measured first photoelectron bands of transition metals' compounds (mostly closed shells), G₀W₀ is off by a mean of 0.25 eV (2.6%) and at most 0.7 eV, which passes the limit of 5% that was set beforehand. Their deeper levels aren't checked.", "On 16 measured polarisabilities (of hydrides, halides, three metallocenes and OsO4), ωB97M-V is off by a mean of 0.31 Å³ (3.6%), which passes the limit of 6% that was set beforehand, as do its trends. It had no case like this one, so this counts as unchecked."], "doubts": ["Some of these results are doubtful; see the notes after them."], "vertical_ionisation_energy_eV": {"ωB97M-V": 8.92, "PBE0-D3(BJ)": 8.82, "r²SCAN-D4": 8.21, "B2GP-PLYP-D3(BJ)": 9.02}, "Hartree–Fock_orbitals_[binding_eV,kinetic_eV,electrons]": [[9.6, 38.0, 2, "moved to the ionisation energy"], [11.4, 81.8, 1], [11.6, 57.4, 1], [11.7, 65.3, 1], [12.1, 61.0, 2], [12.1, 72.1, 1], [13.2, 73.9, 1], [13.4, 62.0, 1], [13.8, 67.3, 1], [14.0, 55.1, 1], [14.6, 42.0, 1], [14.6, 53.2, 1], [14.6, 107.7, 1], [15.0, 37.5, 1], [15.0, 51.3, 1], [15.2, 90.9, 2], [15.6, 30.6, 2], [15.7, 55.3, 1], [16.0, 150.6, 1], [16.4, 36.0, 1], [16.5, 133.9, 1], [16.6, 91.8, 1], [16.7, 47.5, 2], [17.0, 37.8, 1], [17.1, 42.8, 1], [17.7, 110.3, 1], [18.1, 126.3, 3], [18.5, 231.0, 1], [18.8, 80.0, 1], [18.9, 53.9, 1], [19.6, 172.5, 1], [20.5, 234.0, 1], [20.7, 60.3, 1], [20.9, 101.0, 1], [21.0, 138.0, 1], [22.3, 47.8, 1], [22.5, 71.3, 1], [26.4, 37.7, 2], [27.9, 40.6, 2], [29.3, 44.9, 2], [33.5, 73.6, 2], [37.8, 70.2, 4], [85.6, 125.6, 3], [92.7, 127.5, 3], [132.2, 66.2, 1], [138.2, 66.9, 1], [307.0, 435.9, 10], [558.7, 794.4, 6]], "BEB_cross_section_Å²": {"10 eV": 0.17, "12 eV": 0.525, "15 eV": 1.57, "20 eV": 4.53, "30 eV": 9.71, "50 eV": 14.9, "70 eV": 16.7, "100 eV": 17.1, "200 eV": 14.8, "500 eV": 9.4, "1000 eV": 5.91}, "its_peak": {"eV": 93, "Å²": 17.1}, "BEB_rate_coefficient_for_Maxwellian_electrons_m³_per_s": {"kT = 2 eV": {"value": 3.2e-16, "with_the_methods'_highest_and_lowest_ionisation_energies": [3e-16, 4.5e-16]}, "kT = 3 eV": {"value": 2.5e-15, "with_the_methods'_highest_and_lowest_ionisation_energies": [2.4e-15, 3.1e-15]}, "kT = 5 eV": {"value": 1.7e-14, "with_the_methods'_highest_and_lowest_ionisation_energies": [1.7e-14, 1.9e-14]}, "kT = 10 eV": {"value": 9.7e-14, "with_the_methods'_highest_and_lowest_ionisation_energies": [9.7e-14, 1e-13]}}, "on_G₀W₀'s_levels": {"G₀W₀_levels_[binding_eV,kinetic_eV,electrons,make-up]": [[9.1, 44.0, 1, "60% C 2p, 33% O 2p"], [9.1, 49.5, 1, "57% C 2p, 37% O 2p"], [9.4, 113.9, 1, "63% O 2p"], [10.4, 79.0, 2, "75% O 2p"], [10.4, 151.2, 2, "48% Ni 3d, 38% O 2p"], [10.5, 202.9, 1, "80% Ni 3d"], [10.6, 80.9, 1, "86% O 2p"], [10.9, 72.7, 1, "76% O 2p"], [11.2, 112.6, 1, "55% O 2p, 23% Ni 3d"], [11.3, 138.1, 1, "46% Ni 3d, 39% O 2p"], [11.8, 162.4, 1, "54% Ni 3d, 27% O 2p"], [12.0, 111.8, 1, "48% O 2p, 31% Ni 3d"], [12.0, 187.9, 1, "66% Ni 3d, 20% O 2p"], [12.4, 181.1, 1, "65% Ni 3d, 20% O 2p"], [12.8, 68.1, 1, "49% O 2p, 25% C 2p"], [12.9, 95.8, 1, "33% O 2p, 28% C 2p"], [13.3, 95.2, 1, "29% Ni 3d, 28% C 2p"], [13.4, 41.4, 1, "42% C 2p, 32% O 2p"], [13.4, 81.6, 1, "45% C 2p"], [14.0, 36.6, 1, "56% C 2p, 31% H 1s"], [14.1, 174.4, 1, "67% Ni 3d"], [14.2, 101.5, 1, "30% Ni 3d, 29% C 2p"], [14.5, 48.2, 2, "48% C 2p, 26% H 1s"], [14.5, 67.6, 1, "42% C 2p"], [14.6, 30.3, 1, "56% C 2p, 35% H 1s"], [14.9, 46.5, 2, "51% C 2p, 35% O 2p"], [15.2, 32.1, 1, "57% C 2p, 22% H 1s"], [15.2, 43.7, 1, "52% C 2p, 20% O 2p"], [15.6, 32.2, 1, "60% C 2p, 22% O 2p"], [15.6, 49.1, 1, "51% C 2p, 26% O 2p"], [15.8, 78.7, 2, "55% O 2p"], [16.5, 40.2, 1, "52% C 2p, 20% O 2p"], [16.6, 45.7, 1, "48% C 2p, 23% O 2p"], [16.8, 53.0, 1, "43% O 2p, 37% C 2p"], [17.1, 73.8, 1, "39% O 2p, 34% C 2p"], [18.2, 56.3, 2, "44% O 2p"], [19.6, 48.9, 2, "37% C 2p, 27% C 2s"], [22.9, 38.6, 2, "44% C 2s, 30% C 2p"], [24.2, 41.4, 2, "48% C 2s, 22% C 2p"], [25.0, 45.8, 2, "54% C 2s, 22% C 2p"], [29.2, 74.6, 2, "76% O 2s"], [31.8, 70.7, 4, "58% O 2s"], [74.1, 125.3, 3, "100% Ni 3p", "DFT's"], [76.9, 126.5, 3, "100% Ni 3p", "DFT's"], [115.1, 65.9, 1, "99% Ni 3s", "DFT's"], [117.8, 66.4, 1, "99% Ni 3s", "DFT's"], [280.8, 435.5, 10, "99% C 1s", "DFT's"], [522.7, 793.8, 6, "100% O 1s", "DFT's"]], "BEB_cross_section_Å²": {"10 eV": 0.133, "12 eV": 0.76, "15 eV": 2.31, "20 eV": 6.15, "30 eV": 12.2, "50 eV": 18.1, "70 eV": 20.0, "100 eV": 20.4, "200 eV": 17.5, "500 eV": 11.1, "1000 eV": 6.99}, "its_peak": {"eV": 91, "Å²": 20.4}, "BEB_rate_coefficient_for_Maxwellian_electrons_m³_per_s": {"kT = 2 eV": 4.2e-16, "kT = 3 eV": 3.4e-15, "kT = 5 eV": 2.3e-14, "kT = 10 eV": 1.2e-13}, "agreement": "Its first level, at 9.09 eV, is 2% above ωB97M-V's vertical ionisation energy. Its peak is 19% above that on Hartree–Fock's levels, and its rate at kT = 3 eV is 36% above theirs."}, "in_ωB97M-V": {"dipole_moment_D": 4.4, "mean_polarisability_Å³": 15.1}, "atoms_in_ωB97X-D3(BJ)_Å": "Ni 0.000 0.000 0.000; O -1.744 -0.209 -0.138; H -2.215 -0.628 0.589; C 3.987 1.190 -0.365; C 2.768 0.542 0.239; O 1.695 0.657 -0.459; C 2.860 -0.121 1.465; C 1.779 -0.769 2.110; C 2.016 -1.464 3.430; O 0.594 -0.826 1.668; H 3.785 2.262 -0.513; H 4.169 0.753 -1.359; H 4.882 1.068 0.259; H 3.833 -0.147 1.957; H 3.057 -1.385 3.770; H 1.347 -1.027 4.187; H 1.743 -2.525 3.327", "notes_on_the_results": {"doubts": ["In ωB97M-V, Ni(OH)(acac)⁺ at the neutral's structure is a mixture of spins (⟨S²⟩ is 1.73, against 0.75 for a pure doublet), and no energy is corrected for that.", "In r²SCAN-D4, Ni(OH)(acac)⁺ at the neutral's structure slid away from the electronic state that it started in."]}, "run_times": ["ωB97X-D3(BJ) relaxations of a neutral species, with its vibrations, and its single points in four functionals and with spin–orbit coupling, and its ions at that structure, its Hartree–Fock orbitals and its dipole in small fields, in PySCF (17 atoms): 3,232 s on 8 vCPUs (AMD EPYC).", "ωB97X-D3(BJ) single points of a neutral and its cation, with the neutral's Hartree–Fock orbitals and G0W0 levels, in PySCF (17 atoms): 475 s on 8 vCPUs (AMD EPYC)."]}